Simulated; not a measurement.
{"formula": "V5Ru6In", "space_group": "Immm", "property": "relaxed structure and formation energy", "method": {"name": "r²SCAN", "program": "dft", "known_error": "On magnetic metals in our tests, it missed measured formation enthalpies by 0.08 eV per atom and volumes by 2% on average. Its competing phases and elements may have used any of our builds. Put on one zero, their energies agreed within 0.13 meV per atom in nine of ten, but about one magnetic run in fifty ended in another state."}, "notes": ["A learned potential took the relaxation's first steps, and DFT finished it. No distortion of lower symmetry was looked for, except any that an order of spins or orbitals brings, so the crystal may be unstable against one.", "The hull is built from a list of measured and predicted phases of these elements, in the same method. Most of those were relaxed by a learned potential and then loosely by DFT, which in a few left the potential's cell as it was.", "In our tests the cohesive energies of 22 transition metals missed by 0.4 eV per atom on average, and a compound carries its elements' errors in proportion.", "The states at the Fermi level are averaged over about 0.1 eV.", "A label such as V1 counts that element's sites, in the structure's order.", "The formation energy is relative to bcc V, hcp Ru and tetragonal In.", "Our list of phases has no other structure of this formula, so none was compared.", "r²SCAN can give a metal moments that are too large, or that the real one lacks, and can choose the wrong order."], "values": {"formation_energy_eV_per_atom": -0.273, "energy_above_hull_meV_per_atom": 44, "cohesive_energy_eV_per_atom": 5.57, "band_gap_eV": 0.0, "states_at_fermi_level_per_eV_per_atom": 0.85, "unenhanced_sommerfeld_coefficient_mJ_per_K2_per_mol_of_atoms": 2.0, "density_g_per_cm3": 9.69, "volume_Å3_per_atom": 13.93, "magnetic_order": "ferromagnetic", "kind_of_order_is_decided_in_this_method": true, "net_moment_μB_per_formula_unit": 3.48, "dimensions_of_bonding": 3, "is_polar": false, "nearest_neighbours_Å": {"V–Ru": 2.55, "Ru–In": 2.69}, "neighbours": {"V1": "8 Ru (4 at 2.56 and 4 at 2.64 Å), 4 V at 3.04 Å and 2 In at 3.06 Å", "V2": "8 Ru (2 at 2.55, 4 at 2.66 and 2 at 2.68 Å), 4 V (2 at 3.01 and 2 at 3.06 Å) and 2 In at 3.01 Å", "V3": "8 Ru at 2.59 Å and 6 V (2 at 3.01, 2 at 3.04 and 2 at 3.06 Å)", "Ru1": "6 V (2 at 2.56, 2 at 2.59 and 2 at 2.68 Å), 2 In at 2.69 Å and 5 Ru (1 at 2.85 and 4 at 3.06 Å)", "Ru2": "7 V at 2.55 to 2.66 Å, 1 In at 2.71 Å and 6 Ru at 2.93 to 3.18 Å", "In": "8 Ru (4 at 2.69 and 4 at 2.71 Å) and 6 V (4 at 3.01 and 2 at 3.06 Å)"}, "lowest_mixture_of_other_formulas": [{"formula": "V2Ru3In", "space_group": "P4/mmm", "share_of_atoms": 0.5, "formation_energy_eV_per_atom": -0.305, "structure_is_from": "Alexandria"}, {"formula": "V5Ru3", "space_group": "Cmmm", "share_of_atoms": 0.25, "formation_energy_eV_per_atom": -0.367, "structure_is_from": "Alexandria"}, {"formula": "V3Ru5", "space_group": "Pbam", "share_of_atoms": 0.25, "formation_energy_eV_per_atom": -0.29, "structure_is_by_analogy": true}], "energy_above_that_mixture_meV_per_atom": 44}, "structure": {"cell": {"a": 4.266, "b": 6.112, "c": 12.827}, "sites": [["V", "2a", 0, 0, 0], ["V", "4i", 0, 0, 0.3342], ["V", "4j", 0.5, 0, 0.1691], ["Ru", "4h", 0, 0.2669, 0.5], ["Ru", "8l", 0, 0.2399, 0.1712], ["In", "2d", 0.5, 0, 0.5]], "relaxed_in": "r²SCAN", "before_relaxation": {"source": "a calculated one from the Alexandria database", "space_group": "Immm", "cell": {"a": 4.295, "b": 6.144, "c": 12.904}, "sites": [["V", "2a", 0, 0, 0], ["V", "4i", 0, 0, 0.3319], ["V", "4j", 0.5, 0, 0.1677], ["Ru", "4h", 0, 0.2647, 0.5], ["Ru", "8l", 0, 0.2421, 0.1713], ["In", "2d", 0.5, 0, 0.5]]}}, "run_times": {"relaxation_and_ground_state": ["The learned potential PET-OMat, first guess at the structure, which DFT may not use (12 atoms): 7 s on 4 vCPUs (Intel Xeon).", "r²SCAN single point, 9 runs (12 atoms): from 21 s (192 k-points, light settings) to 87 s (192 k-points, spin-polarised, light settings) on 4 vCPUs (Intel Xeon), summing to 7.5 min.", "r²SCAN single point, 17 runs (spin-polarised): from 16 s (12 atoms, 256 k-points, light settings) to 3.9 min (48 atoms, 128 k-points) on 16 vCPUs (Intel Xeon), summing to 16 min.", "r²SCAN relaxation, 3 runs (spin-polarised): from 30 s (12 atoms, 240 k-points, 6 steps) to 8.0 min (48 atoms, 60 k-points, 7 steps) on 16 vCPUs (Intel Xeon), summing to 9.1 min.", "r²SCAN single point, 4 runs (24 atoms, spin-polarised, light settings): from 2.1 min (128 k-points) to 10 min (120 k-points) on 16 vCPUs (Intel Xeon), summing to 18 min.", "r²SCAN single point with band energies (12 atoms, 512 k-points, bands at 210 k-points, spin-polarised): 57 s on 16 vCPUs (Intel Xeon).", "Together these used 12 vCPU-hours."]}}